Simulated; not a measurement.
{"subject": "A step of wet etching: the Si–O bond of Si(CH₃)₃–OSi(OH)₃, attacked in water by water, helped by H₃PO₄, with 3 further water molecules", "context": "The cluster is a free molecule that stands for one site of a silylated oxide or low-k film, with no lattice to hold it. The etchant is met in hot phosphoric acid. Clusters and etchants are crossed systematically, so this needn't be a workable etch, and one step's rate isn't a film's etch rate.", "cluster_smiles": "C[Si:1](C)(C)[O:2][Si](O)(O)O", "etchant_smiles": "[OH2:3].OP(O)(O)=O", "numbered_atoms": "1 is the centre, 2 leaves it, and 3 or an atom like it attacks. Protons on N, O, S and halogens are free to move, so the names are of the starting forms.", "total_charge": 0, "method": {"search": "A learned potential (OrbMol-v2), with a correction for the solvent that we fitted to DFT, searched at random for the complexes, intermediates and saddles, with protons passing directly or by way of the other molecules. It kept only paths on which the named etchant breaks the named bond, though a water may bind the centre too, and which leave the cluster's other bonds whole. So an attack by another of the molecules, on another bond or on a capping group may be faster. Most of that search ran on a quicker network that we taught to copy the potential, which then refined the lowest. All structures are closed shells, so no path by way of radicals, or of the solid's own electrons and holes, was searched.", "structures_and_vibrations": "B3LYP-D4 in PySCF, in a C-PCM continuum of water with SMD's radii (but at least 2 Å for metals), then converged the lowest candidates, followed each saddle downhill to both its ends by relaxations in short steps, and gave the vibrations, by differences of its forces. Its basis is def2-SVP on H to F, and def2-TZVP on heavier atoms without the main groups' f functions, with diffuse functions on N, chalcogens and halogens. Every structure, vibration and energy here is from DFT or beyond. ", "energies": "Final energies are single points by PySCF, in the def2-TZVPD basis with density fitting, in SMD's continuum of water at 25 °C, with SMD18's radii for Br and I and at least 2 Å for each metal. Elements past Kr have def2's scalar-relativistic core potentials, and there is no other relativity, no spin–orbit coupling and no counterpoise correction. The second continuum is C-PCM, with 1.2 times the van der Waals radii (1.32 Å for H, and at least 2.4 Å for metals) and no surface tensions. The values in a vacuum are on the same structures. There most ions with two or more negative charges don't bind their last electrons, which only the basis holds in. CCSD(T) is a composite estimate of its basis limit in a vacuum, with ωB97M-V's solvation energy added: Hartree–Fock in quadruple zeta, MP2's correlation extrapolated from triple and quadruple zeta (both by PySCF), and Psi4's DLPNO-CCSD(T) less its local MP2 in triple zeta, with its normal cut-offs, but for a tight one on pairs and looser ones on triples. The bases are jun-cc-pV(n+d)Z for H, B to F and Al to Cl, cc-pwCVnZ for the d block, and aug-cc-pwCVnZ less its highest diffuse shell for the heavier p block, with core potentials from Cu on. The d block's outer cores and the heavier p block's d shells are correlated, and other cores are frozen. On 14 small reactions of ours, the local approximation was 0.014 eV (0.6% of their mean size) from canonical CCSD(T) on average, and at most 0.04 eV (3%), and bound every complex a little too weakly.", "charges_and_bond_orders": "Charges, Wiberg's bond orders (both in intrinsic atomic orbitals) and frontier levels are ωB97M-V's in SMD. Atoms are numbered by their lines in that point's own structure, and angles are in degrees.", "free_energies": "A free energy adds to each method's energy the zero-point and thermal terms of a rigid rotor and harmonic oscillator, with Grimme's free-rotor entropy for soft modes, at 1 mol/L. Each state is the lowest arrangement that was found for it, with no symmetry number or entropy of conformers, so values are for one bond. Changes of conformer and of hydrogen bonds, the moves of protons away from an intermediate's centre or within the reactants' and products' complexes, and a metal's uptake of water are all taken to be fast.", "barriers_and_rates": "The barrier is the largest rise in free energy along the path, from the separate reactants, their complex, or any intermediate that is reached before that rise's top. B3LYP-D4, with estimated thermal terms, judges which minima off the path are so reached. But where such a minimum seemed deep enough to raise the barrier, and its way in lay within about 30 kJ/mol of that top, ωB97M-V at 25 °C settles it for all methods. Every method's barrier is along the path that is lowest by ωB97M-V, which needn't be its own lowest. Rates are Eyring's, with no tunnelling or recrossing. The continuum is that of pure water at 25 °C at every temperature, which is a rough stand-in for a hot or concentrated bath, and its own entropy is counted in the energy. Bringing molecules together costs a gas's entropy here, so a barrier from the separate reactants probably grows too fast with temperature, by roughly 15 kJ/mol in 100 K, and these rates give no reliable activation energy."}, "known_errors": "These calculations missed their check against measurements, in every method. On 31 measured rates of molecules in water, ωB97M-V's barriers are 13 kJ/mol (17%) off on average, which is over a hundredfold in rate. It orders 49 of 53 clearly different pairs of molecules' rates rightly, but its differences are about as far off as the measured ones are large. Against 19 etch rates of Si, Ge and their compounds, each taken as one site's barrier, it's 27 kJ/mol (30%) off, and orders only 16 of 21 clear pairs rightly, so it doesn't predict selectivities. Its 22 activation energies are 30 kJ/mol (51%) too low on average. No molecule tested an oxidation, fluoride's attack on Si, or any bond of Si or Ge but Si–O, and nothing tested HfO₂, ZrO₂, a low-k film or any III–V compound but AlN. For Si–O bonds, ωB97M-V's barriers are 13 kJ/mol (19%) too high on average for four methylsiloxanes with H₃O⁺ and OH⁻, but 30 (30%) too low against six etch rates of silica. Water's own path also runs in such a bath, so a barrier above water's doesn't mean that this etchant slows the step. In our own tests, three new searches in place of the one, with an earlier and less thorough way of following them up, moved 102 barriers by 4 kJ/mol (6%) on average, 13 of them by over 10, and by at most 26. Converging and vibrating the structures again in a triple-zeta basis on every atom moved 21 smaller cases' barriers by 1.2 kJ/mol (1.4%) on average, and by at most 4. The forces leave out the grid's response. Adding it, on a finer grid, moved 34 structures' free energies by 0.3 kJ/mol on average (0.4% of a typical barrier), and by at most 3.", "separate_reactants": {"about": "The zero of every level is the cluster alone at 1 mol/L, and the etchant together with its waters at 1 mol/L, each in the continuum.", "cluster": {"centre": "Si2", "centre's_charge": 1.6, "centre's_neighbours": [{"atoms": "Si2–O5", "group": "O(Si), which leaves", "length_ang": 1.676, "bond_order": 0.69, "charge": -1.01, "hydrogen_bonds_accepted": 0}, {"atoms": "Si2–C1", "group": "CH₃", "length_ang": 1.861, "bond_order": 0.84, "charge": -0.91, "angle_from_the_leaving_atom": 106}, {"atoms": "Si2–C3", "group": "CH₃", "length_ang": 1.864, "bond_order": 0.83, "charge": -0.92, "angle_from_the_leaving_atom": 108}, {"atoms": "Si2–C4", "group": "CH₃", "length_ang": 1.864, "bond_order": 0.83, "charge": -0.92, "angle_from_the_leaving_atom": 108}], "highest_filled_eV": -10.325, "lowest_empty_eV": 0.655, "imaginary_modes_counted_as_real_per_cm": ["32i"]}, "etchant_with_its_waters": {"molecules": "H₃PO₄ + 4 H₂O", "highest_filled_eV": -11.133}}, "mechanism": "direct: no adduct of the new group was found to lie on the path", "lowest_path_found": [{"point": "the reactants' complex", "molecules": "Si₂C₃H₁₂O₄ + H₃PO₄ + 4 H₂O", "free_energy_at_25_C_kJ_per_mol": {"ωB97M-V": 24.3, "PBE0-D3(BJ)": 16.3, "r²SCAN-D4": 17.4, "LC-ωPBE-D3(BJ)": 22.9, "ωB97M-V in C-PCM": 24.2}, "energy_without_thermal_terms_by_ωB97M-V_kJ_per_mol": -42.5, "centre": "Si2", "centre's_charge": 1.58, "centre's_neighbours": [{"atoms": "Si2–O5", "group": "O(Si), which leaves", "length_ang": 1.704, "bond_order": 0.66, "charge": -0.99, "hydrogen_bonds_accepted": 1}, {"atoms": "Si2–C1", "group": "CH₃", "length_ang": 1.859, "bond_order": 0.85, "charge": -0.91, "angle_from_the_leaving_atom": 106}, {"atoms": "Si2–C3", "group": "CH₃", "length_ang": 1.863, "bond_order": 0.84, "charge": -0.91, "angle_from_the_leaving_atom": 108}, {"atoms": "Si2–C4", "group": "CH₃", "length_ang": 1.86, "bond_order": 0.84, "charge": -0.91, "angle_from_the_leaving_atom": 107}], "imaginary_modes_counted_as_real_per_cm": ["4i"]}, {"point": "saddle 1", "what": "Between the two ends of its descents, Si2–O18 forms, Si2–O5 breaks, H34 moves from O13 to O5 and H41 moves from O18 to O10.", "unstable_mode_per_cm": "77i", "that_mode_mostly_changes": ["Si2–O5"], "free_energy_at_25_C_kJ_per_mol": {"ωB97M-V": 94.2, "PBE0-D3(BJ)": 99.3, "r²SCAN-D4": 95.8, "LC-ωPBE-D3(BJ)": 97.5, "ωB97M-V in C-PCM": 110.0}, "energy_without_thermal_terms_by_ωB97M-V_kJ_per_mol": 19.9, "centre": "Si2", "centre's_charge": 1.51, "centre's_neighbours": [{"atoms": "Si2–O5", "group": "OH(Si), which leaves", "length_ang": 2.348, "bond_order": 0.18, "charge": -0.89, "hydrogen_bonds_accepted": 0}, {"atoms": "Si2–C1", "group": "CH₃", "length_ang": 1.863, "bond_order": 0.88, "charge": -0.87, "angle_from_the_leaving_atom": 87}, {"atoms": "Si2–C3", "group": "CH₃", "length_ang": 1.861, "bond_order": 0.88, "charge": -0.88, "angle_from_the_leaving_atom": 86}, {"atoms": "Si2–C4", "group": "CH₃", "length_ang": 1.865, "bond_order": 0.87, "charge": -0.88, "angle_from_the_leaving_atom": 85}, {"atoms": "Si2–O18", "group": "OH₂", "length_ang": 1.903, "bond_order": 0.43, "charge": -0.69, "hydrogen_bonds_accepted": 0, "angle_from_the_leaving_atom": 177}], "other_changing_bonds": [{"atoms": "O10–H41", "length_ang": 1.545, "bond_order": 0.18}, {"atoms": "O18–H41", "length_ang": 1.029, "bond_order": 0.65}]}, {"point": "the products' complex", "molecules": "SiC₃H₁₀O + SiH₄O₄ + H₃PO₄ + 3 H₂O", "free_energy_at_25_C_kJ_per_mol": {"ωB97M-V": 22.9, "PBE0-D3(BJ)": 13.7, "r²SCAN-D4": 12.1, "LC-ωPBE-D3(BJ)": 21.9, "ωB97M-V in C-PCM": 24.8}, "energy_without_thermal_terms_by_ωB97M-V_kJ_per_mol": -40.5, "centre": "Si2", "centre's_charge": 1.59, "centre's_neighbours": [{"atoms": "Si2–O5", "group": "OH(Si), which leaves", "length_ang": 5.803, "bond_order": 0, "charge": -0.91, "hydrogen_bonds_accepted": 1}, {"atoms": "Si2–C1", "group": "CH₃", "length_ang": 1.862, "bond_order": 0.84, "charge": -0.91}, {"atoms": "Si2–C3", "group": "CH₃", "length_ang": 1.863, "bond_order": 0.84, "charge": -0.91}, {"atoms": "Si2–C4", "group": "CH₃", "length_ang": 1.859, "bond_order": 0.85, "charge": -0.91}, {"atoms": "Si2–O16", "group": "OH", "length_ang": 1.699, "bond_order": 0.67, "charge": -0.83, "hydrogen_bonds_accepted": 2}]}], "barrier": {"at_25_C_kJ_per_mol": {"ωB97M-V": 94.2, "PBE0-D3(BJ)": 99.3, "r²SCAN-D4": 95.8, "LC-ωPBE-D3(BJ)": 97.5, "ωB97M-V in C-PCM": 110.0}, "range_over_the_methods_kJ_per_mol": 15.8, "that_range_as_percent_of_ωB97M-V's_barrier": 17, "by_ωB97M-V_it_runs": "from the separate reactants to saddle 1", "its_parts_by_ωB97M-V_kJ_per_mol": {"energy_in_a_vacuum": 72.4, "the_continuum": -52.5, "zero_point_energy": 14.0, "thermal_enthalpy": -2.2, "minus_T_times_entropy": 62.6}, "the_same_rise_by_the_structures'_B3LYP-D4_kJ_per_mol": 100.7}, "rates": [{"celsius": 25, "barrier_by_ωB97M-V_kJ_per_mol": 94.2, "log10_of_the_rate_per_second_with_1_mol_per_L_of_etchant": {"ωB97M-V": -3.7, "PBE0-D3(BJ)": -4.6, "r²SCAN-D4": -4.0, "LC-ωPBE-D3(BJ)": -4.3, "ωB97M-V in C-PCM": -6.5}, "log10_of_the_dilute_rate_constant_from_the_separate_reactants_by_ωB97M-V_L_per_mol_s": -3.7}, {"celsius": 80, "barrier_by_ωB97M-V_kJ_per_mol": 106.1, "log10_of_the_rate_per_second_with_1_mol_per_L_of_etchant": {"ωB97M-V": -2.8, "PBE0-D3(BJ)": -3.6, "r²SCAN-D4": -3.1, "LC-ωPBE-D3(BJ)": -3.3, "ωB97M-V in C-PCM": -5.2}}, {"celsius": 160, "barrier_by_ωB97M-V_kJ_per_mol": 123.5, "log10_of_the_rate_per_second_with_1_mol_per_L_of_etchant": {"ωB97M-V": -1.9, "PBE0-D3(BJ)": -2.6, "r²SCAN-D4": -2.1, "LC-ωPBE-D3(BJ)": -2.3, "ωB97M-V in C-PCM": -3.8}}], "net_reaction": {"about": "That bond's reaction with the neutral reagent, between separate molecules in the continuum with no explicit water, each at 1 mol/L but for water, which is pure. Against eight measured equilibria, ωB97M-V's net reactions are 28 kJ/mol (109%) too favourable for the four in which HF replaces a borate's OH, and 6 (47%) off on average for the rest.", "smiles": "C[Si](C)(C)O[Si](O)(O)O + O >> C[Si](C)(C)O + O[Si](O)(O)O", "free_energy_at_25_C_kJ_per_mol": {"ωB97M-V": 5.7, "PBE0-D3(BJ)": 6.3, "r²SCAN-D4": 4.5, "LC-ωPBE-D3(BJ)": 8.5, "CCSD(T)": 6.8, "ωB97M-V in C-PCM": 5.8}, "energy_without_thermal_terms_by_ωB97M-V_kJ_per_mol": 23.9}, "starts_in_the_search": 9791, "series": ["Si–OSi(OH)₃, with OH or CH₃ on the centre, in which what changes is the number of CH₃ groups on the centre", "Si(CH₃)₃–OSi(OH)₃ with each etchant"], "structures_ang": {"the separate cluster": ["C 0.528 1.488 2.069", "Si 0.647 0.422 0.548", "C 1.447 1.340 -0.864", "C 1.530 -1.180 0.903", "O -0.928 0.057 0.106", "Si -1.859 -0.747 -0.932", "O -2.754 -1.910 -0.203", "O -0.844 -1.360 -2.069", "O -3.027 0.198 -1.583", "H 0.018 0.955 2.888", "H -0.031 2.415 1.860", "H 1.535 1.771 2.421", "H 0.890 2.262 -1.099", "H 1.481 0.718 -1.773", "H 2.481 1.623 -0.605", "H 1.024 -1.739 1.708", "H 1.561 -1.822 0.007", "H 2.569 -0.990 1.221", "H -2.290 -2.606 0.285", "H -1.220 -1.874 -2.798", "H -2.757 0.979 -2.088"], "the reactants' complex": ["C 2.572 -3.017 0.246", "Si 2.815 -1.231 0.702", "C 4.129 -0.435 -0.351", "C 3.157 -1.024 2.518", "O 1.342 -0.445 0.365", "Si 0.882 1.128 0.251", "O 1.943 2.113 1.010", "O 0.759 1.608 -1.295", "O -0.546 1.203 1.044", "O -1.314 0.519 -2.605", "O -2.608 -1.077 -0.756", "P -2.070 -1.893 0.481", "O -1.952 -0.888 1.686", "O -0.613 -2.302 0.038", "O -2.875 -3.077 0.842", "O -4.590 0.515 -0.557", "O -2.108 3.226 0.516", "O -3.154 2.423 -1.879", "H 1.812 -3.498 0.881", "H 3.522 -3.561 0.382", "H 2.265 -3.125 -0.806", "H 3.872 -0.502 -1.420", "H 4.268 0.628 -0.094", "H 5.095 -0.946 -0.200", "H 3.275 0.038 2.782", "H 2.333 -1.441 3.121", "H 4.084 -1.552 2.797", "H 2.765 2.363 0.563", "H 0.047 1.194 -1.852", "H -1.158 1.989 0.868", "H -1.209 0.118 -3.481", "H -2.495 1.823 -2.304", "H -3.439 -0.483 -0.614", "H -1.420 -0.050 1.487", "H 0.092 -1.602 0.108", "H -4.201 1.297 -1.023", "H -4.744 0.808 0.355", "H -2.844 3.301 1.143", "H -2.526 3.016 -0.356", "H -1.689 -0.180 -2.024", "H -3.474 3.020 -2.572"], "saddle 1": ["C 1.383 0.619 -0.066", "Si 1.025 -0.674 1.227", "C 1.968 -2.279 1.201", "C -0.490 -0.609 2.312", "O -0.390 -1.673 -0.358", "Si -0.055 -2.431 -1.783", "O 1.344 -1.901 -2.431", "O -1.324 -2.220 -2.791", "O 0.206 -4.023 -1.521", "O 1.266 2.606 2.858", "O -3.720 1.694 -1.815", "P -2.270 1.019 -1.612", "O -2.314 0.067 -0.446", "O -1.395 2.300 -1.288", "O -1.789 0.442 -2.920", "O -1.072 2.965 1.309", "O 0.833 0.455 -3.685", "O 2.152 0.224 2.470", "H 1.296 1.627 0.363", "H 0.726 0.561 -0.938", "H 2.422 0.488 -0.407", "H 2.531 -2.385 0.261", "H 2.687 -2.331 2.034", "H 1.280 -3.132 1.285", "H -1.300 -1.258 1.958", "H -0.206 -0.935 3.327", "H -0.871 0.420 2.389", "H 1.279 -1.028 -2.900", "H -1.599 -1.274 -2.923", "H -0.425 -4.506 -0.968", "H 0.444 2.734 2.328", "H 1.010 2.780 3.777", "H -4.414 1.057 -2.056", "H -1.175 -1.033 -0.376", "H -1.303 2.529 -0.320", "H -1.310 3.903 1.392", "H -1.766 2.494 1.799", "H 1.292 1.198 -3.266", "H -0.115 0.560 -3.419", "H 2.329 -0.224 3.315", "H 1.834 1.179 2.685"], "the products' complex": ["C -1.246 -3.209 -1.708", "Si -1.586 -2.071 -0.274", "C -3.279 -1.304 -0.399", "C -1.299 -2.893 1.369", "O 3.074 1.348 0.252", "Si 3.203 -0.166 -0.362", "O 4.678 -0.739 0.049", "O 2.936 -0.126 -1.984", "O 2.170 -1.252 0.259", "O 2.911 2.244 2.864", "O -0.346 0.905 1.643", "P -0.121 2.403 1.217", "O -1.509 3.112 1.099", "O 0.506 3.096 2.465", "O 0.702 2.504 -0.033", "O -0.438 -0.820 -0.313", "O -2.811 2.296 -0.979", "O -0.528 1.187 -2.073", "H -0.230 -3.631 -1.646", "H -1.965 -4.046 -1.719", "H -1.337 -2.671 -2.667", "H -4.063 -2.078 -0.337", "H -3.446 -0.582 0.417", "H -3.401 -0.775 -1.358", "H -0.273 -3.289 1.438", "H -1.450 -2.181 2.197", "H -1.999 -3.733 1.510", "H 5.457 -0.182 -0.098", "H 3.294 0.613 -2.498", "H 1.211 -1.149 0.035", "H 2.937 1.516 3.505", "H -0.392 0.231 0.889", "H 0.046 1.745 -1.494", "H -2.067 2.807 0.294", "H 1.456 2.775 2.680", "H -0.465 -0.195 -1.087", "H 2.219 1.830 0.070", "H -3.413 1.574 -0.740", "H -2.098 1.869 -1.511", "H -0.143 1.210 -2.961", "H 3.106 1.829 1.990"]}, "run_times": ["search by a learned potential (OrbMol-v2) plus a model of solvation (41 atoms): 1,170 s on 32 vCPUs (AMD EPYC).", "convergence of saddles, with the descents to their ends, by B3LYP-D4 in C-PCM water, in PySCF, 4 runs (41 atoms): 1,024 to 4,004 s each on 16 vCPUs (AMD EPYC, Intel Xeon).", "relaxation of the lowest candidates by B3LYP-D4 in C-PCM water, in PySCF, 3 runs (41 atoms): 771 to 1,011 s each on 16 vCPUs (AMD EPYC).", "vibrations by B3LYP-D4 in C-PCM water, in PySCF, 10 runs (41 atoms): 1,070 to 1,569 s each on 32 vCPUs (AMD EPYC, Intel Xeon).", "def2-TZVPD single points in PySCF, in four functionals in SMD water, and in ωB97M-V also in C-PCM and a vacuum, 6 runs (41 atoms): 916 to 1,322 s each on 16 vCPUs (AMD EPYC, Intel Xeon).", "search by a learned potential (OrbMol-v2) plus a model of solvation, 4 runs (15 to 21 atoms): 20 to 636 s each on 16 vCPUs (AMD EPYC, Intel Xeon).", "relaxation of the lowest candidates by B3LYP-D4 in C-PCM water, in PySCF, 3 runs (20 to 21 atoms): 146 to 327 s each on 8 vCPUs (AMD EPYC).", "vibrations by B3LYP-D4 in C-PCM water, in PySCF, 3 runs (20 to 21 atoms): 338 to 352 s each on 16 vCPUs (AMD EPYC, Intel Xeon).", "def2-TZVPD single points in PySCF, in four functionals in SMD water, and in ωB97M-V also in C-PCM and a vacuum, 6 runs (3 to 21 atoms): 18 to 464 s each on 4 vCPUs (AMD EPYC, Intel Xeon).", "search by a learned potential (OrbMol-v2) plus a model of solvation, 2 runs (3 to 9 atoms): 10 to 208 s each on 4 vCPUs (AMD EPYC).", "relaxation of the lowest candidates by B3LYP-D4 in C-PCM water, in PySCF, 3 runs (3 to 15 atoms): 17 to 57 s each on 4 vCPUs (AMD EPYC).", "vibrations by B3LYP-D4 in C-PCM water, in PySCF, 3 runs (3 to 15 atoms): 7 to 264 s each on 4 vCPUs (AMD EPYC)."]}